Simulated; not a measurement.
{"material": "amorphous Al₉₃Ta₇ oxide", "family": "amorphous high-κ oxides", "design": {"base": "Al", "second": "Ta", "second_percent": 7, "third": null, "third_percent": 0, "fourth": null, "fourth_percent": 0, "nitrogen": 0}, "nominal_atomic_percent": {"Al": 36.19, "O": 61.09, "Ta": 2.72}, "method": "One cell of this glass, which learned potentials quenched from the melt and DFT then relaxed. One cell's values scatter about the glass's. Springs kept the hot anions from pairing. So fast a quench leaves more disorder than a real glass has, and the composition may really crystallise or unmix. VASP then calculated the cells in r²SCAN+rVV10 at one k-point, without spin. A cell counts as relaxed if no force is over 0.15 eV/Å. A learned potential proposes how the ions follow a strain or a field, and directions in which it slides are pinned. That can leave one cell's modulus a fifth too high. The moduli are Voigt's averages, an upper bound. Neighbours are counted within 1.32 times the cation's usual distance to its three nearest anions, and their means are over the cations. The mean bond length averages each kind of bond's median. The formation energy is from the elements' crystals and molecules, whose runs had their own cutoff and k-meshes, with no correction. The electrons' responses are plain r²SCAN's. The spectrum is of independent electrons on a finer mesh, with the empty bands raised by HSE06's shift. Tauc's line is fitted where α is 30,000 to 200,000 per cm, and no gap is given where it ends well below the cells' lowest transitions. The index is at 633 nm, from ε∞ in a finite field, with that spectrum's dispersion.", "check_against_measurements": {"summary": "Against measurements on dense films and bulk glasses of oxides and oxynitrides, this method's mean error, and its root-mean-square error in a change, were: density 1% low and 5% (45 cases); Young's modulus 18% low and 21% (29 cases); index 1% high and 3% (34 cases); dielectric constant κ 3% low and 37% (76 cases); Tauc gap 13% low and 23% (31 cases, and 1 with no value). Over amorphous materials of all sorts, they were 1% high and 2% for 50 bond lengths, and 1% high and 13% for 53 coordination numbers. No formation energy or thermal conductivity was compared.", "properties": {"density": {"bar": "met", "least_change_taken_as_resolved": "12%"}, "Young's modulus": {"bar": "missed, with an error in a change of 21% (23% among films), against a bar of 11% and 64% for predicting no change", "least_change_taken_as_resolved": "26%"}, "refractive index": {"bar": "missed, with an error in a change of 4.1% among films, against a bar of 3.5% and 19% for predicting no change", "least_change_taken_as_resolved": "7%"}, "dielectric constant κ": {"bar": "missed, with an error in a change of 37% (45% among films), against a bar of 15% and 90% for predicting no change", "least_change_taken_as_resolved": "57%"}, "Tauc gap": {"bar": "missed, with an error in a change of 23%, against a bar of 9% and 39% for predicting no change", "least_change_taken_as_resolved": "26%"}, "mean bond length": {"bar": "missed, with an error in a change of 2.7% among films, against a bar of 2% and 22% for predicting no change", "least_change_taken_as_resolved": "4%"}, "mean coordination number": {"bar": "missed, with an error in a change of 13% (15% among films), against a bar of 10% and 69% for predicting no change", "least_change_taken_as_resolved": "17%"}}}, "atoms_in_the_cell": {"Al": 37, "O": 63, "Ta": 3}, "density_g_per_cm3": 3.861, "youngs_modulus_gpa": 168.952, "mean_coordination": 4.7, "mean_bond_length_angstrom": 1.831, "formation_energy_ev_per_atom": -3.198, "bulk_modulus_gpa": 129.744, "shear_modulus_gpa": 65.844, "failures": [], "structure_from_the_learned_potential": {"cubic_cell_side_angstrom": 10.311, "positions_angstrom": {"Al": [[1.802, 7.259, 9.536], [5.199, 5.897, 6.981], [7.636, 6.43, 5.029], [7.374, 1.369, 8.063], [7.315, 2.186, 0.67], [0.176, 8.38, 4.179], [0.396, 5.429, 8.074], [7.553, 6.843, 9.038], [3.988, 1.637, 7.396], [6.51, 6.103, 2.107], [0.795, 4.173, 2.129], [6.944, 9.198, 6.024], [2.807, 1.061, 10.002], [2.901, 4.523, 6.443], [9.545, 0.335, 6.608], [2.401, 4.173, 0.137], [3.672, 4.86, 3.241], [3.187, 7.379, 5.068], [7.273, 3.73, 5.695], [4.406, 9.745, 5.266], [9.194, 6.568, 2.39], [5.687, 10.211, 0.344], [0.58, 9.662, 1.425], [5.701, 8.619, 3.168], [3.36, 0.748, 2.352], [8.481, 3.982, 8.601], [10.086, 1.928, 10.016], [1.006, 2.358, 7.632], [1.942, 7.012, 2.229], [5.797, 3.085, 2.664], [8.186, 9.167, 0.831], [1.415, 8.379, 6.855], [9.825, 9.525, 9.107], [10.276, 5.05, 4.916], [7.193, 1.277, 4.051], [4.198, 9.054, 8.035], [3.508, 2.256, 4.517]], "O": [[9.189, 0.986, 8.422], [3.326, 2.822, 9.787], [8.604, 4.84, 5.301], [7.129, 1.82, 2.359], [6.639, 9.457, 1.631], [3.072, 8.962, 6.453], [0.375, 3.674, 3.766], [9.98, 9.902, 4.926], [3.584, 6.196, 6.272], [8.091, 5.286, 2.095], [4.242, 2.292, 2.92], [7.81, 7.74, 6.145], [5.026, 7.407, 1.875], [5.219, 8.921, 9.618], [4.292, 0.746, 0.787], [5.373, 4.83, 2.78], [4.799, 8.036, 4.723], [4.204, 5.213, 10.164], [5.426, 9.481, 6.835], [7.755, 0.284, 6.668], [3.474, 0.335, 8.475], [1.559, 5.399, 9.493], [0.764, 3.169, 0.712], [5.864, 3.177, 0.771], [8.328, 8.473, 9.458], [2.579, 4.403, 1.922], [0.177, 9.43, 7.462], [7.792, 2.971, 7.236], [0.795, 8.669, 10.114], [4.191, 9.902, 3.39], [3.39, 7.636, 8.767], [6.963, 0.84, 9.865], [1.994, 0.443, 1.19], [8.601, 2.94, 10.121], [9.5, 0.163, 0.395], [6.666, 6.633, 0.314], [0.417, 1.608, 6.189], [2.126, 1.386, 3.854], [0.968, 7.109, 7.933], [1.226, 1.396, 9.119], [10.176, 0.631, 2.625], [8.926, 5.746, 8.526], [3.345, 3.975, 4.774], [8.685, 1.932, 4.644], [6.293, 2.784, 4.523], [6.338, 5.323, 5.794], [1.234, 8.546, 2.739], [5.529, 2.077, 8.164], [9.192, 8.264, 1.911], [0.507, 5.928, 1.967], [1.405, 7.726, 5.242], [2.899, 6.408, 3.573], [4.189, 1.177, 5.707], [4.399, 4.42, 7.606], [6.781, 4.472, 8.982], [10.265, 3.634, 8.249], [1.074, 4.968, 6.321], [6.991, 7.186, 3.492], [9.658, 6.723, 4.161], [2.796, 7.219, 0.749], [2.624, 2.801, 7.078], [5.896, 6.859, 8.271], [6.583, 9.937, 4.388]], "Ta": [[0.17, 1.514, 4.152], [4.708, 7.125, 10.283], [5.154, 3.718, 9.311]]}}, "structure_relaxed_by_dft": {"cubic_cell_side_angstrom": 10.311, "positions_angstrom": {"Al": [[1.799, 7.257, 9.535], [5.193, 5.894, 6.975], [7.635, 6.427, 5.034], [7.375, 1.37, 8.062], [7.323, 2.176, 0.676], [0.174, 8.382, 4.179], [0.398, 5.425, 8.077], [7.552, 6.845, 9.034], [3.984, 1.635, 7.389], [6.503, 6.112, 2.11], [0.793, 4.178, 2.127], [6.945, 9.199, 6.024], [2.806, 1.058, 10.002], [2.9, 4.524, 6.44], [9.545, 0.331, 6.62], [2.412, 4.174, 0.138], [3.67, 4.863, 3.238], [3.191, 7.378, 5.059], [7.287, 3.723, 5.69], [4.399, 9.747, 5.262], [9.195, 6.57, 2.393], [5.686, 10.205, 0.341], [0.574, 9.657, 1.433], [5.702, 8.619, 3.172], [3.357, 0.747, 2.348], [8.482, 3.981, 8.604], [10.095, 1.934, 10.022], [1.01, 2.359, 7.632], [1.944, 7.016, 2.226], [5.798, 3.084, 2.663], [8.188, 9.17, 0.836], [1.418, 8.374, 6.854], [9.828, 9.527, 9.109], [10.277, 5.056, 4.92], [7.199, 1.277, 4.058], [4.197, 9.056, 8.03], [3.504, 2.258, 4.509]], "O": [[9.188, 0.973, 8.422], [3.328, 2.813, 9.792], [8.607, 4.845, 5.305], [7.134, 1.816, 2.365], [6.64, 9.457, 1.631], [3.069, 8.969, 6.452], [0.374, 3.69, 3.767], [9.969, 9.902, 4.932], [3.583, 6.194, 6.262], [8.086, 5.291, 2.108], [4.236, 2.292, 2.908], [7.808, 7.737, 6.155], [5.037, 7.407, 1.878], [5.221, 8.921, 9.608], [4.288, 0.735, 0.784], [5.369, 4.828, 2.768], [4.802, 8.041, 4.727], [4.199, 5.205, 10.161], [5.426, 9.49, 6.832], [7.754, 0.294, 6.655], [3.476, 0.337, 8.475], [1.562, 5.397, 9.497], [0.765, 3.165, 0.716], [5.869, 3.168, 0.772], [8.326, 8.472, 9.464], [2.577, 4.407, 1.92], [0.182, 9.425, 7.465], [7.798, 2.971, 7.237], [0.793, 8.664, 10.119], [4.189, 9.9, 3.388], [3.385, 7.638, 8.76], [6.954, 0.843, 9.858], [1.986, 0.444, 1.192], [8.601, 2.927, 10.113], [9.502, 0.163, 0.401], [6.662, 6.629, 0.312], [0.418, 1.601, 6.193], [2.117, 1.394, 3.848], [0.966, 7.103, 7.932], [1.227, 1.394, 9.117], [10.16, 0.615, 2.633], [8.924, 5.746, 8.527], [3.342, 3.977, 4.768], [8.682, 1.969, 4.647], [6.289, 2.784, 4.522], [6.34, 5.316, 5.796], [1.236, 8.549, 2.74], [5.529, 2.077, 8.152], [9.196, 8.267, 1.915], [0.511, 5.936, 1.965], [1.408, 7.729, 5.236], [2.908, 6.415, 3.563], [4.18, 1.178, 5.7], [4.39, 4.425, 7.613], [6.787, 4.464, 8.989], [10.268, 3.631, 8.252], [1.075, 4.964, 6.322], [6.986, 7.187, 3.502], [9.66, 6.725, 4.16], [2.807, 7.223, 0.748], [2.625, 2.801, 7.081], [5.888, 6.847, 8.275], [6.591, 9.934, 4.385]], "Ta": [[0.161, 1.514, 4.157], [4.709, 7.123, 10.274], [5.154, 3.712, 9.312]]}}, "run_times": ["melt and quench on the learned potential PET-MAD-S 1.6 (with VASP's single points, to correct its pressure), 6 runs (97 to 103 atoms): 5,509 to 10,292 s each on 4 vCPUs (AMD EPYC).", "r²SCAN+rVV10 relaxation in VASP, 6 runs (97 to 103 atoms): 260 to 700 s each on 16 vCPUs (AMD EPYC, Intel Xeon).", "r²SCAN response to a field in VASP, 4 runs (97 to 103 atoms): 868 to 1,444 s each on 16 vCPUs (AMD EPYC).", "r²SCAN+rVV10 force constants in VASP, 4 runs (97 to 103 atoms): 431 to 702 s each on 16 vCPUs (AMD EPYC, Intel Xeon).", "r²SCAN+rVV10 elastic constants in VASP, 5 runs (98 to 103 atoms): 509 to 1,258 s each on 16 vCPUs (AMD EPYC, Intel Xeon).", "HSE06 levels in VASP, 4 runs (97 to 103 atoms): 111 to 157 s each on 16 vCPUs (AMD EPYC, Intel Xeon).", "r²SCAN optical spectrum in VASP, 4 runs (97 to 103 atoms): 358 to 531 s each on 16 vCPUs (AMD EPYC, Intel Xeon).", "r²SCAN+rVV10 elastic constants in VASP, with no result: 653 s on 16 vCPUs (AMD EPYC)."]}